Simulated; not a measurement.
{"formula": "Ca3Cu2Zn3", "space_group": "Cmcm", "property": "relaxed structure and formation energy", "method": {"name": "r²SCAN", "program": "dft", "known_error": "On alloys and other crystals with few anions or none in our tests, it missed measured formation enthalpies by 0.05 eV per atom and volumes by 1.5% on average. Its competing phases and elements may have used any of our builds. Put on one zero, their energies agreed within 0.13 meV per atom in nine of ten, but about one magnetic run in fifty ended in another state."}, "notes": ["A learned potential took the relaxation's first steps, and DFT finished it. No distortion of lower symmetry was looked for, except any that an order of spins or orbitals brings, so the crystal may be unstable against one.", "The hull is built from a list of measured and predicted phases of these elements, in the same method. Most of those were relaxed by a learned potential and then loosely by DFT, which in a few left the potential's cell as it was.", "In our tests the cohesive energies of 22 transition metals missed by 0.4 eV per atom on average, and a compound carries its elements' errors in proportion.", "The states at the Fermi level are averaged over about 0.1 eV.", "A label such as Ca1 counts that element's sites, in the structure's order.", "The formation energy is relative to fcc Ca, fcc Cu and hcp Zn.", "Our list of phases has no other structure of this formula, so none was compared."], "values": {"formation_energy_eV_per_atom": -0.22, "energy_above_hull_meV_per_atom": 10, "cohesive_energy_eV_per_atom": 2.53, "band_gap_eV": 0.0, "states_at_fermi_level_per_eV_per_atom": 0.64, "unenhanced_sommerfeld_coefficient_mJ_per_K2_per_mol_of_atoms": 1.5, "density_g_per_cm3": 4.38, "volume_Å3_per_atom": 21.03, "magnetic_order": "none", "dimensions_of_bonding": 3, "is_polar": false, "nearest_neighbours_Å": {"Cu–Zn": 2.52, "Ca–Zn": 3.01, "Ca–Cu": 3.05}, "neighbours": {"Ca1": "5 Zn (2 at 3.01, 1 at 3.12 and 2 at 3.14 Å), 4 Cu at 3.30 Å and 6 Ca (2 at 3.70 and 4 at 3.73 Å)", "Ca2": "4 Cu (2 at 3.05, 1 at 3.07 and 1 at 3.22 Å), 7 Zn at 3.08 to 3.29 Å and 4 Ca (1 at 3.66, 1 at 3.70 and 2 at 3.73 Å)", "Cu": "4 Zn (3 at 2.52 and 1 at 2.64 Å) and 6 Ca at 3.05 to 3.30 Å", "Zn1": "2 Cu at 2.52 Å (128° apart) and 7 Ca (2 at 3.01, 1 at 3.12 and 4 at 3.22 Å)", "Zn2": "3 Cu (2 at 2.52 and 1 at 2.64 Å), 1 Zn at 2.78 Å and 6 Ca at 3.08 to 3.29 Å"}, "shortest_distances_of_other_pairs_Å": {"Cu–Cu": 3.72}, "lowest_mixture_of_other_formulas": [{"formula": "Ca3Cu2Zn2", "space_group": "Pbcm", "share_of_atoms": 0.438, "formation_energy_eV_per_atom": -0.201, "structure_is_by_analogy": true}, {"formula": "CaZn2", "space_group": "Imma", "share_of_atoms": 0.281, "formation_energy_eV_per_atom": -0.318, "structure_is_from": "the Materials Project"}, {"formula": "Ca3Cu4Zn2", "space_group": "C2/m", "share_of_atoms": 0.281, "formation_energy_eV_per_atom": -0.188, "structure_is_from": "OQMD"}], "energy_above_that_mixture_meV_per_atom": 10}, "structure": {"cell": {"a": 4.422, "b": 10.321, "c": 14.747}, "sites": [["Ca", "4c", 0, 0.1149, 0.25], ["Ca", "8f", 0, 0.4091, 0.1064], ["Cu", "8f", 0, 0.2938, 0.5965], ["Zn", "4c", 0, 0.8124, 0.25], ["Zn", "8f", 0, 0.124, 0.0373]], "relaxed_in": "r²SCAN", "before_relaxation": {"source": "a calculated one from the Alexandria database", "space_group": "Cmcm", "cell": {"a": 4.414, "b": 10.468, "c": 15.013}, "sites": [["Ca", "4c", 0, 0.1208, 0.25], ["Ca", "8f", 0, 0.4118, 0.1064], ["Cu", "8f", 0, 0.2923, 0.5983], ["Zn", "4c", 0, 0.8217, 0.25], ["Zn", "8f", 0, 0.1239, 0.0378]]}}, "notes_on_the_results": {"notes": ["The relaxed crystal is itself among the listed phases, one from Alexandria.", "No lower state came from starting with parallel or opposed spins."]}, "run_times": {"relaxation_and_ground_state": ["The learned potential PET-MAD, first guess at the structure, which DFT may not use (16 atoms): 19 s on 4 vCPUs (AMD EPYC).", "r²SCAN single point, 2 runs (16 atoms): 19 s (120 k-points, light settings) and 30 s (30 k-points, spin-polarised) on 4 vCPUs (AMD EPYC).", "r²SCAN single point, 9 runs: from 10 s (16 atoms, 120 k-points, spin-polarised, light settings) to 49 s (32 atoms, 60 k-points, spin-polarised, light settings) on 16 vCPUs, summing to 3.5 min.", "r²SCAN relaxation (16 atoms, 120 k-points, 5 steps): 14 s on 16 vCPUs (AMD EPYC).", "r²SCAN single point with band energies (16 atoms, 180 k-points, bands at 147 k-points): 21 s on 16 vCPUs (AMD EPYC).", "Together these used 70 vCPU-minutes."]}}